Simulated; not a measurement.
{"formula": "Y2Pd", "space_group": "I4/mmm", "property": "orbital make-up of the electronic states", "method": {"name": "r²SCAN, with Löwdin's projections of the states", "program": "our DFT code", "known_error": "In our tests on 61 crystals, our DFT code and VASP agreed within 0.05 eV on a centre and 1 point on a share nine times in ten, but another choice of orbitals often changes a share by 10 to 60% of itself, and typically moves a centre by 0.1 eV, or by 0.3 for an early metal's d and 0.7 for a metal's p."}, "notes": ["Our DFT code projects the states on free atoms' orbitals, made orthogonal by Löwdin's method, and our own script averages over energy, so counts and shares are approximate.", "A shell's centre is the mean energy of the middle 80% of its filled states, over all its element's atoms, and its marks are the means around their 10% and 90% points. Its count includes its share of the bonds, so a formally empty shell has one too.", "Energies are from the Fermi level, and states are counted down to −12 eV, or −17 for Y 4d. A shell may have gaps between its marks, so its centre is a mean and needn't be a level. Weight in a distant band can pull a mark far out, and the centre too.", "Densities of states are of both spins, and are converged to about 5%, except beside narrow peaks and in dips. Those at the Fermi level are averaged over about 0.1 eV, so beside a steep edge they take in its tail.", "The rest of the states lies in shells that aren't named, such as most elements' outer s, or in no orbital, as between the atoms. Most metals' empty p shells aren't projected on, so their neighbours' counts and shares take in part of that weight.", "The d shell of Y is wide enough to take in part of the neighbours' states, so its weight in the filled states and at the Fermi level can be too high.", "The remaining notes are on the crystal's structure and ground state.", "r²SCAN can give a metal moments that are too large, or that the real one lacks, and can choose the wrong order."], "caution": "The crystal's structure or ground state is in some doubt; see the notes after the results.", "structure": {"cell": {"a": 3.572, "c": 11.878}, "sites": [["Y", "4e", 0, 0, 0.3584], ["Pd", "2a", 0, 0, 0]], "relaxed_in": "r²SCAN", "starting_structure": "a calculated one from the Alexandria database"}, "values": {"filled_shells": {"Y 4d": {"electrons_per_atom": 2.0, "centre_eV": -1.64, "lower_mark_eV": -3.7, "upper_mark_eV": -0.3}, "Pd 4d": {"electrons_per_atom": 9.3, "centre_eV": -3.42, "lower_mark_eV": -3.9, "upper_mark_eV": -2.6}}, "states_at_the_fermi_level_per_eV_per_atom": 0.65, "mean_states_per_eV_per_atom_in_ranges_from_the_fermi_level": {"−1.5 to 0 eV": 0.74, "−0.3 to 0 eV": 0.58, "0 to 0.3 eV": 0.8, "0 to 1.5 eV": 0.97}, "shares_at_the_fermi_level_percent": {"Y 4d": 72, "Pd 4d": 8, "the rest": 20}, "states_at_the_fermi_level_per_eV_per_atom_of_its_element": {"Y 4d": 0.7, "Pd 4d": 0.15}}, "ground_state": {"method": "r²SCAN", "program": "our DFT code", "energy_above_hull_meV_per_atom": 66, "magnetic_order": "ferromagnetic", "kind_of_order_is_decided_in_this_method": false}, "notes_on_the_results": {"notes": ["Within 1.5 eV of the Fermi level the density of states, per eV and atom and averaged over about 0.1 eV, is highest (1.39) at +1.00 eV. Within 1.5 eV of the Fermi level it is lowest (0.53) at the lower end of that range.", "The remaining notes are on the crystal's structure and ground state.", "Another structure of this formula, one built by analogy with a form of Y₂Pt, in space group Pnma, lies 62 meV per atom below the crystal.", "The magnetic order is undecided, since the lowest states are too close to rank with confidence."]}, "run_times": {"this_property": ["Our DFT code, r²SCAN single point with density of states (3 atoms, 10×10×10 k-mesh, 19×19×19 k-mesh for the density of states, spin-polarised): 23 s on 16 vCPUs (Intel Xeon)."]}}